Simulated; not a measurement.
{"formula": "PbVWO6", "space_group": "C2", "property": "Bader charges", "method": {"name": "r²SCAN+U (U = 1 eV on V and 3 eV on W), with Bader's analysis of the density", "program": "our DFT code", "known_error": "In our tests on over 100 crystals, our DFT code's and VASP's mean charges of an element differed by 0.01 e in the median, and by about 0.3 e at most, in perchlorates, where our DFT code's match a calculation with all the electrons."}, "notes": ["A Bader charge is not an oxidation state: in a salt it's usually smaller, and in an alloy it also counts how the atoms share the space.", "Our own script averages the atoms' charges, and gives any maximum of the density on a bond between two like atoms of a non-metal or metalloid to those atoms.", "The values leave out spin–orbit coupling.", "The remaining notes are on the crystal's structure and ground state.", "r²SCAN+U can choose the wrong magnetic order, or give one to a crystal that really has none.", "A U can give moments to a compound with one d electron that really has none, as it does the metal SrVO₃, and VO₂, whose ions really pair."], "caution": "The crystal's structure or ground state is in some doubt; see the notes after the results.", "structure": {"cell": {"a": 5.078, "b": 9.065, "c": 5.338, "beta": 91.36}, "sites": [["Pb", "2a", 0, 0, 0], ["V", "2b", 0, 0.3328, 0.5], ["W", "2b", 0, 0.658, 0.5], ["O", "4c", 0.1162, 0.4967, 0.2999], ["O", "4c", 0.1955, 0.1852, 0.2929], ["O", "4c", 0.1981, 0.7996, 0.3031]], "relaxed_in": "r²SCAN+U (U = 1 eV on V and 3 eV on W)", "starting_structure": "a calculated one from the Alexandria database"}, "values": {"mean_charges_e": {"Pb": 1.58, "V": 2.22, "W": 3.19, "O": -1.16}, "mean_basin_volumes_Å3": {"Pb": 21.6, "V": 6.9, "W": 8.6, "O": 14.3}}, "ground_state": {"method": "r²SCAN+U", "program": "our DFT code", "energy_above_hull_meV_per_atom": 43, "magnetic_order": "ferromagnetic", "kind_of_order_is_decided_in_this_method": false}, "notes_on_the_results": {"notes": ["The remaining notes are on the crystal's structure and ground state.", "The magnetic order is undecided, since the lowest states are too close to rank with confidence.", "The gap depends on the order: in r²SCAN+U and on the same k-points, another state, with opposed spins and no net moment, has a gap that is 0.18 eV wider."]}, "run_times": {"this_property": ["Our DFT code, r²SCAN+U single point with Bader charges (9 atoms, 384 k-points, spin-polarised): 41 s on 16 vCPUs (Intel Xeon)."]}}